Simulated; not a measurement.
{"material": "amorphous SiO₂/largely crystalline HfO₂ with an oxide layer of 50% Na and 50% Tc, at 10.9×10¹⁴ cations/cm²", "family": "thinner and thicker dipole layers between amorphous silica and largely crystalline hafnia", "design": {"dopant": "Na", "codopant": "Tc", "share": 50, "cations": 12}, "added_cations_1e14_per_cm2": {"Na": 5.44, "Tc": 5.44}, "method": "Learned potentials made this structure. NEP89 quenched the two films, and PET-MAD relaxed them, and then, with every mass set to 25 u, melted the middle of the stack at 5000 K, held it at 3200 K for 4.5 ps, cooled it to 1400 K in 9 ps and then to 100 K, and relaxed it. r²SCAN at 500 eV (PAW, Γ point, dipole correction) then relaxed it for up to 12 steps, towards 0.12 eV/Å. Atoms tagged 0 stayed where the potentials put them, and those tagged 2 moved as one body. The undoped stacks' and crystalline oxides' values were calculated beforehand in the DFT code, with the same PAW files. A threshold shift is the vacuum step of a blank, which is the same stack with a layer of HfO₂, less this stack's. In trials with Tc alone, at eight cations a cell, no chain of bonds joined the silica to the hafnia in 8 of 11 cells. The shift of such a cell is that of two separate faces with the oxide between them, and not of a bonded gate stack. The blank's layer has as many cations as this one. What HSE06 adds to the blank is taken from a blank with eight. No cell was tested for whether bonds still join the silica to the hafnia.", "check_against_measurements": "At this dose the method failed its check. With La, Al and Y, mean shifts from the blank were 0.37 V off, where predicting no shift gives 0.29, though the three came out in the measured order. From the stack with no layer, which wasn't the check's zero, they were 0.20 V off. The measured values were interpolated or scaled from other doses, and the other elements and quantities are unchecked at this one. No measured shift was compared for Na. No measured shift was compared for Tc.", "limits": "There is no silicon channel, gate metal or fixed charge, and the layer was put at the interface by hand. The potentials have no explicit long-range electrostatics. PET-MAD's energies favour large dipoles more than r²SCAN's do, so it probably exaggerates differences between layers. The slab's free faces can set its gap. The melt's height is fixed by an assumed volume for each oxide, which the added thickness mostly repeats.", "note": "This is one small glass. Its step scatters from glass to glass by 0.6 to 1.2 V, depending on the layer, so only the mean of many is a prediction. A state's shares are as the DFT code divides it among the atoms, and another division would give other shares.", "zero_of_the_shifts": "The blank only adds HfO₂ to HfO₂, which should shift nothing, yet its vacuum step lies 0.41 ± 0.05 V from that of the stack with no layer, for an unknown cause. So the zero of these shifts is unsure by about that much, and those from the blank were mostly more negative than the measured ones.", "left_out_of_the_mean_because": "the gap was under 0.2 eV", "r2SCAN": {"vacuum_step_hafnia_less_silica_eV": 2.488, "slab_gap_eV": 0.035, "highest_filled_state_shares": {"O": 0.96, "Si": 0.0, "Hf": 0.04, "Na": 0.0, "Tc": 0.0}, "lowest_empty_state_shares": {"O": 0.47, "Si": 0.01, "Hf": 0.02, "Na": 0.0, "Tc": 0.5}, "threshold_shift_V": -3.585, "largest_force_left_eV_per_angstrom": 0.898, "dopants": {"Na": {"effective_coordination_number": 4.54, "oxygen_bond_angstrom": 2.389, "share_of_its_oxygens_on_Si": 0.28, "share_of_its_oxygens_on_Hf": 0.41}, "Tc": {"effective_coordination_number": 3.9, "oxygen_bond_angstrom": 1.715, "share_of_its_oxygens_on_Si": 0.12, "share_of_its_oxygens_on_Hf": 0.21}}, "Si_O_Si_bridges": 44, "oxygens_on_one_Si": 8, "O_O_bonds": 0}, "structure_from_the_learned_potentials": {"cell_angstrom": [10.5, 10.5, 33.0], "elements": "O O Si O Si Si Si O O O O Si O O O O O O O Si O Si O Si O Si Si O O Si O Si O O O O O Si O O Si O Si Si O O Si O O O O Si Si O O O Si O Si O O O O O O O O Si O Si Si O O O O O Hf O O Hf Hf Hf O O Hf O O O O O Hf O O Hf Hf Hf Hf O O O O O Hf O Hf O O O Hf O O O O O O O Hf Hf Hf Hf Hf O Hf Hf O O O O O O Hf O O Hf O O O Hf O O Hf O O O O Na O O O O Tc O O Tc Tc Na Na O O O O O Na Tc O O Tc O O O O O Na O O Na Tc O O O", "tags": "101011100100100101101010100100100100001110111010000001001110011101100010112121111111211222211212121111211221211222221111112121111111211112211111111111111111111111111111111111111111", "positions_angstrom": [[3.539, 1.675, 10.357], [4.858, 1.587, 7.866], [5.181, 7.046, 9.7], [4.294, 5.002, 6.945], [0.946, 4.24, 11.063], [3.156, 2.498, 11.738], [2.022, 7.887, 13.529], [9.667, 4.363, 6.349], [8.791, 8.791, 8.492], [1.571, 2.909, 11.734], [9.619, 6.216, 8.012], [8.195, 3.984, 6.97], [0.879, 3.59, 17.452], [8.882, 0.385, 5.398], [7.023, 5.058, 6.614], [10.466, 3.778, 9.885], [2.601, 3.229, 6.133], [3.461, 1.388, 12.881], [4.704, 9.909, 11.58], [2.325, 1.642, 6.234], [2.497, 7.554, 15.022], [7.65, 1.052, 6.244], [0.452, 8.201, 13.369], [9.894, 7.629, 8.749], [6.969, 8.999, 12.64], [5.708, 5.776, 7.202], [1.197, 8.036, 6.473], [8.69, 7.038, 12.556], [0.794, 8.129, 8.07], [0.125, 5.529, 6.919], [4.539, 6.335, 10.987], [8.999, 10.402, 8.498], [2.305, 1.253, 7.837], [3.835, 3.988, 12.035], [0.942, 1.291, 5.491], [7.701, 0.554, 7.796], [5.988, 5.991, 8.789], [3.509, 1.893, 8.744], [9.095, 0.195, 12.477], [6.1, 8.291, 10.153], [3.338, 5.508, 11.665], [0.524, 9.231, 5.62], [6.233, 9.463, 11.299], [3.928, 10.332, 12.933], [2.953, 2.26, 16.166], [8.339, 3.732, 8.567], [2.85, 6.382, 16.081], [3.242, 3.494, 8.753], [4.696, 9.592, 7.31], [5.389, 7.23, 6.54], [7.774, 2.646, 6.191], [4.857, 0.524, 6.608], [4.173, 8.086, 7.217], [8.375, 5.177, 10.708], [3.883, 7.493, 8.711], [3.593, 0.827, 5.625], [8.842, 3.753, 10.064], [2.721, 9.269, 13.011], [9.403, 6.206, 11.432], [1.544, 5.079, 7.579], [6.196, 0.616, 5.71], [9.457, 0.432, 9.934], [8.418, 2.532, 11.066], [10.12, 7.257, 10.332], [0.556, 6.672, 5.852], [7.033, 0.272, 10.753], [2.122, 5.263, 10.579], [10.387, 0.167, 5.978], [2.803, 8.039, 6.357], [2.924, 4.26, 7.348], [8.492, 0.889, 11.154], [10.269, 0.291, 7.588], [4.992, 2.726, 24.321], [8.306, 4.624, 20.866], [6.068, 4.484, 25.778], [3.952, 7.517, 19.168], [1.793, 6.23, 26.755], [2.514, 2.691, 24.878], [2.066, 2.692, 21.108], [1.421, 6.22, 23.023], [7.108, 6.145, 20.845], [3.693, 4.119, 20.982], [6.367, 0.625, 18.655], [8.451, 7.897, 24.809], [9.478, 0.981, 26.533], [9.984, 2.68, 22.039], [2.141, 6.344, 21.172], [6.066, 0.983, 25.786], [8.264, 2.731, 26.88], [3.122, 7.982, 26.717], [6.956, 6.236, 25.16], [7.451, 6.17, 23.06], [1.699, 6.573, 17.258], [1.793, 9.727, 26.759], [4.046, 7.985, 24.847], [6.956, 2.732, 25.161], [8.991, 4.412, 22.764], [8.262, 6.225, 26.876], [5.808, 4.099, 17.49], [4.982, 6.236, 24.349], [6.278, 1.656, 16.08], [0.556, 8.005, 23.603], [9.48, 4.482, 26.52], [2.526, 9.747, 24.897], [4.826, 5.835, 18.579], [3.118, 0.979, 26.706], [0.041, 2.723, 25.817], [9.93, 9.735, 22.132], [6.956, 9.733, 25.164], [8.475, 4.557, 24.803], [2.513, 6.24, 24.874], [8.261, 9.727, 26.886], [0.04, 6.229, 25.82], [0.04, 9.727, 25.828], [6.065, 7.983, 25.787], [0.753, 4.476, 27.593], [4.04, 4.484, 24.844], [4.042, 0.984, 24.854], [3.168, 8.106, 20.888], [3.412, 0.931, 20.912], [1.427, 2.722, 23.018], [9.626, 6.703, 18.456], [9.478, 7.982, 26.529], [8.986, 8.005, 22.83], [3.12, 4.483, 26.705], [0.499, 4.441, 23.516], [4.486, 9.74, 20.717], [5.017, 9.742, 24.285], [7.672, 9.78, 23.295], [5.763, 8.96, 16.501], [9.01, 8.864, 13.301], [6.656, 6.551, 18.934], [0.752, 0.982, 27.602], [9.0, 1.017, 22.859], [1.894, 9.647, 21.101], [2.617, 0.889, 18.929], [9.956, 6.278, 22.243], [1.792, 2.728, 26.753], [0.752, 7.976, 27.6], [8.488, 0.995, 24.842], [1.391, 9.745, 23.079], [3.016, 0.911, 22.918], [7.693, 2.717, 23.243], [0.472, 0.992, 23.612], [2.627, 6.608, 12.65], [9.956, 8.655, 19.993], [2.404, 4.944, 15.392], [4.688, 2.406, 20.885], [0.728, 0.644, 16.827], [5.196, 3.821, 14.752], [10.432, 6.904, 16.985], [7.845, 3.86, 15.515], [4.298, 6.344, 16.646], [6.269, 3.352, 15.977], [6.111, 8.879, 14.869], [2.044, 7.84, 10.176], [9.425, 4.32, 14.108], [0.027, 5.165, 12.08], [3.129, 9.782, 16.663], [5.628, 7.361, 14.38], [8.957, 10.228, 18.665], [1.225, 8.967, 18.499], [5.709, 8.882, 18.801], [7.934, 0.981, 19.205], [5.175, 5.53, 20.858], [7.909, 0.926, 20.952], [1.923, 10.329, 17.712], [4.948, 10.146, 14.196], [9.918, 5.763, 15.833], [3.047, 4.428, 22.963], [8.525, 2.46, 18.616], [7.901, 7.987, 21.092], [10.338, 3.602, 19.827], [0.626, 2.876, 14.764], [10.12, 8.417, 16.318], [6.365, 9.734, 21.673], [1.701, 3.361, 15.992], [3.42, 4.522, 19.091], [3.149, 8.059, 22.944], [7.918, 8.992, 14.979]]}, "structure_after_r2SCAN": {"cell_angstrom": [10.5, 10.5, 33.0], "elements": "O O Si O Si Si Si O O O O Si O O O O O O O Si O Si O Si O Si Si O O Si O Si O O O O O Si O O Si O Si Si O O Si O O O O Si Si O O O Si O Si O O O O O O O O Si O Si Si O O O O O Hf O O Hf Hf Hf O O Hf O O O O O Hf O O Hf Hf Hf Hf O O O O O Hf O Hf O O O Hf O O O O O O O Hf Hf Hf Hf Hf O Hf Hf O O O O O O Hf O O Hf O O O Hf O O Hf O O O O Na O O O O Tc O O Tc Tc Na Na O O O O O Na Tc O O Tc O O O O O Na O O Na Tc O O O", "tags": "101011100100100101101010100100100100001110111010000001001110011101100010112121111111211222211212121111211221211222221111112121111111211112211111111111111111111111111111111111111111", "positions_angstrom": [[3.525, 1.653, 10.34], [4.858, 1.587, 7.866], [5.184, 7.054, 9.705], [4.294, 5.002, 6.945], [0.946, 4.272, 11.076], [3.15, 2.497, 11.724], [1.97, 7.901, 13.414], [9.667, 4.363, 6.349], [8.791, 8.791, 8.492], [1.576, 2.928, 11.713], [9.619, 6.216, 8.012], [8.195, 3.984, 6.97], [0.337, 3.872, 17.633], [8.882, 0.385, 5.398], [7.023, 5.058, 6.614], [10.471, 3.815, 9.884], [2.601, 3.229, 6.133], [3.439, 1.387, 12.853], [4.759, 9.938, 11.598], [2.325, 1.642, 6.234], [2.133, 7.63, 14.975], [7.65, 1.052, 6.244], [0.483, 8.208, 12.881], [9.894, 7.629, 8.749], [7.03, 8.954, 12.624], [5.708, 5.776, 7.202], [1.197, 8.036, 6.473], [8.69, 7.004, 12.665], [0.794, 8.129, 8.07], [0.125, 5.529, 6.919], [4.564, 6.315, 10.974], [8.999, 10.402, 8.498], [2.305, 1.253, 7.837], [3.874, 3.963, 11.962], [0.942, 1.291, 5.491], [7.701, 0.554, 7.796], [5.988, 5.991, 8.789], [3.509, 1.893, 8.744], [9.112, 0.18, 12.514], [6.095, 8.303, 10.14], [3.369, 5.497, 11.672], [0.524, 9.231, 5.62], [6.28, 9.451, 11.321], [3.945, 10.351, 12.927], [2.626, 2.62, 16.496], [8.339, 3.732, 8.567], [2.382, 6.583, 16.184], [3.242, 3.494, 8.753], [4.696, 9.592, 7.31], [5.389, 7.23, 6.54], [7.774, 2.646, 6.191], [4.857, 0.524, 6.608], [4.173, 8.086, 7.217], [8.381, 5.178, 10.739], [3.883, 7.493, 8.711], [3.593, 0.827, 5.625], [8.849, 3.762, 10.08], [2.785, 9.255, 13.008], [9.392, 6.225, 11.493], [1.544, 5.079, 7.579], [6.196, 0.616, 5.71], [9.479, 0.412, 9.933], [8.445, 2.505, 11.04], [10.065, 7.254, 10.328], [0.556, 6.672, 5.852], [7.074, 0.252, 10.738], [2.135, 5.282, 10.59], [10.387, 0.167, 5.978], [2.803, 8.039, 6.357], [2.924, 4.26, 7.348], [8.527, 0.859, 11.178], [10.269, 0.291, 7.588], [4.581, 2.822, 24.444], [7.888, 4.767, 20.992], [5.647, 4.586, 25.905], [3.487, 7.71, 19.233], [1.372, 6.333, 26.882], [2.107, 2.782, 24.999], [1.624, 2.804, 21.184], [1.022, 6.31, 23.156], [6.691, 6.285, 20.995], [3.19, 4.328, 21.068], [5.91, 0.845, 18.728], [8.037, 7.988, 24.929], [9.057, 1.084, 26.66], [9.572, 2.796, 22.172], [1.825, 6.372, 21.304], [5.645, 1.086, 25.912], [7.843, 2.834, 27.006], [2.701, 8.084, 26.843], [6.535, 6.339, 25.287], [7.037, 6.297, 23.16], [1.139, 7.025, 17.218], [1.372, 9.83, 26.885], [3.636, 8.089, 24.991], [6.535, 2.835, 25.287], [8.578, 4.527, 22.899], [7.841, 6.328, 27.002], [5.399, 4.414, 17.403], [4.568, 6.337, 24.464], [5.957, 2.118, 15.859], [0.153, 8.115, 23.72], [9.059, 4.584, 26.647], [2.122, 9.856, 25.015], [4.394, 6.035, 18.711], [2.697, 1.082, 26.833], [-0.38, 2.826, 25.944], [9.537, 9.868, 22.254], [6.535, 9.836, 25.29], [8.043, 4.672, 24.92], [2.102, 6.346, 24.994], [7.84, 9.83, 27.013], [-0.381, 6.332, 25.946], [-0.381, 9.83, 25.955], [5.644, 8.086, 25.914], [0.332, 4.579, 27.72], [3.628, 4.58, 24.981], [3.632, 1.084, 25.002], [2.792, 8.226, 21.029], [3.013, 1.11, 21.031], [1.017, 2.834, 23.149], [8.922, 7.793, 17.828], [9.057, 8.084, 26.656], [8.597, 8.12, 22.955], [2.699, 4.586, 26.832], [0.084, 4.544, 23.667], [4.06, 9.895, 20.839], [4.615, 9.846, 24.387], [7.295, 9.882, 23.426], [5.441, 9.026, 16.634], [9.03, 8.861, 13.426], [6.247, 6.703, 19.056], [0.332, 1.084, 27.729], [8.598, 1.125, 23.002], [1.433, 9.664, 21.149], [2.22, 0.876, 18.963], [9.575, 6.376, 22.363], [1.371, 2.831, 26.88], [0.331, 8.079, 27.727], [8.056, 1.117, 24.966], [0.991, 9.847, 23.19], [2.604, 1.013, 22.998], [7.275, 2.831, 23.358], [0.07, 1.099, 23.746], [2.702, 6.6, 12.665], [9.642, 9.051, 20.108], [1.828, 5.142, 15.626], [4.235, 2.594, 20.977], [0.392, 1.362, 16.88], [4.37, 4.132, 14.801], [10.049, 7.666, 16.624], [7.073, 4.544, 15.108], [3.815, 6.569, 16.768], [5.688, 3.794, 15.813], [5.888, 8.918, 15.032], [1.93, 7.846, 10.37], [9.072, 4.536, 14.355], [0.041, 5.189, 12.089], [2.589, 10.202, 16.428], [5.375, 7.441, 14.46], [8.555, 10.561, 18.726], [0.492, 9.353, 18.012], [5.347, 9.04, 19.006], [7.456, 1.221, 19.33], [4.718, 5.704, 20.942], [7.453, 1.052, 21.07], [1.455, 10.707, 17.568], [4.934, 10.258, 14.224], [9.537, 6.347, 15.68], [2.622, 4.506, 23.083], [8.004, 2.75, 18.844], [7.537, 8.11, 21.187], [9.89, 3.746, 20.024], [0.297, 3.095, 14.87], [10.056, 8.923, 15.345], [5.894, 9.853, 21.9], [1.234, 3.527, 16.243], [2.988, 4.691, 19.137], [2.744, 8.182, 23.062], [7.636, 9.027, 15.051]]}, "run_times": ["melt and quench of 2 cells with the learned potential PET-MAD, 64 runs (180 atoms): 3,535 to 6,091 s each on 4 vCPUs (AMD EPYC).", "r²SCAN relaxation, 128 runs (180 atoms): 208 to 1,401 s each on 16 vCPUs (AMD EPYC, Intel Xeon).", "HSE06 single point (180 atoms): 2,008 s on 16 vCPUs (AMD EPYC)."]}